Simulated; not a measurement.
{"formula": "Cs3Tl2NpBr9", "space_group": "P-3m1", "property": "relaxed structure and formation energy", "method": {"name": "r²SCAN+rVV10", "program": "dft", "known_error": "On compounds of Pa to Cm in our tests, with or without rVV10, it missed over 50 measured formation enthalpies by 0.07 to 0.08 eV per atom and 147 volumes by 2.2% on average."}, "notes": ["A learned potential took the relaxation's first steps, and DFT finished it. No distortion of lower symmetry was looked for, except any that an order of spins or orbitals brings, so the crystal may be unstable against one.", "The values with spin–orbit coupling rest on a further run, with no atom moved and the spins started along c. All the others leave it out. With Pa to Cm we haven't tested the coupling's effect on the formation energy against measurement, and it can differ much between functionals and between programs.", "The hull is built from a list of measured and predicted phases of these elements, in the same method. Most of those were relaxed by a learned potential and then loosely by DFT, which in a few left the potential's cell as it was.", "In our tests the cohesive energies of Th to Cm missed by up to 1 eV per atom.", "Without spin–orbit coupling, which lowers free atoms of Tl, Pb, Bi and Po, the cohesive energy is too high.", "A label such as Cs1 counts that element's sites, in the structure's order.", "The formation energy is relative to bcc Cs, hcp Tl, α-Np and solid Br₂.", "Our list of phases has no other structure of this formula, so none was compared.", "A partly filled 5f shell has several states in r²SCAN, and a calculation can end in one that is up to 0.1 eV per atom above the lowest, with another gap and another ranking of the magnetic orders.", "The moments on neptunium are the spins alone, without the orbital moment, which opposes the spin and is usually as large or larger. The real moments on neptunium, and their order, may be quite different, or they may vanish.", "Neptunium has no stable isotope, so this crystal is radioactive.", "Its gap is called direct or indirect in the zone of the magnetic cell, which is twice as large as the crystal's primitive cell and folds its bands. r²SCAN puts the filled 5f levels of neptunium too high and the empty ones too low, so the real gap may be much wider than r²SCAN's, as it was by 1.5 to 2 eV in our tests of three dioxides.", "r²SCAN+rVV10 can choose the wrong magnetic order, or give one to a crystal that really has none."], "caution": "Some of these results are doubtful; see the notes after them.", "values": {"formation_energy_eV_per_atom": -1.606, "energy_above_hull_meV_per_atom": 87, "cohesive_energy_eV_per_atom": 3.29, "band_gap_eV": 0.65, "gap_is_direct": false, "least_direct_gap_eV": 0.71, "density_g_per_cm3": 4.54, "volume_Å3_per_atom": 42.96, "magnetic_order": "antiferromagnetic", "kind_of_order_is_decided_in_this_method": true, "net_moment_μB_per_formula_unit": 0.0, "formation_energy_with_spin_orbit_eV_per_atom": -1.583, "band_gap_with_spin_orbit_eV": 0.66, "dimensions_of_bonding": 3, "is_polar": false, "nearest_neighbours_Å": {"Np–Br": 2.76, "Tl–Br": 3.01, "Cs–Br": 3.73}, "neighbours": {"Cs1": "12 Br (6 at 4.19 and 6 at 4.24 Å) [CsBr₁₂ cuboctahedron]", "Cs2": "9 Br (3 at 3.73 and 6 at 4.31 Å) [3 more Br at 4.79 Å]", "Tl": "6 Br (3 at 3.01 and 3 at 3.22 Å) [TlBr₆ octahedron]", "Np": "6 Br at 2.76 Å [NpBr₆ octahedron]", "Br1": "2 Tl at 3.01 Å (180° apart) and 4 Cs (2 at 3.73 and 2 at 4.24 Å)", "Br2": "1 Np at 2.76 Å, 1 Tl at 3.22 Å and 3 Cs (1 at 4.19 and 2 at 4.31 Å)"}, "lowest_mixture_of_other_formulas": [{"formula": "Cs2NpBr6", "space_group": "Fm-3m", "share_of_atoms": 0.6, "formation_energy_eV_per_atom": -1.94, "structure_is_from": "the Materials Project"}, {"formula": "TlBr", "space_group": "Pm-3m", "share_of_atoms": 0.267, "formation_energy_eV_per_atom": -0.954, "structure_is_from": "the Materials Project"}, {"formula": "CsBr", "space_group": "Pm-3m", "share_of_atoms": 0.133, "formation_energy_eV_per_atom": -2.06, "structure_is_from": "the Materials Project"}], "energy_above_that_mixture_meV_per_atom": 87}, "structure": {"cell": {"a": 8.483, "c": 10.342}, "sites": [["Cs", "1a", 0, 0, 0], ["Cs", "2d", "1/3", "2/3", 0.2719], ["Tl", "2d", "1/3", "2/3", 0.8302], ["Np", "1b", 0, 0, 0.5], ["Br", "3e", 0.5, 0, 0], ["Br", "6i", 0.1516, 0.8484, 0.6569]], "relaxed_in": "r²SCAN+rVV10", "before_relaxation": {"source": "a calculated one from the Alexandria database", "space_group": "P-3m1", "cell": {"a": 8.718, "c": 10.588}, "sites": [["Cs", "1a", 0, 0, 0], ["Cs", "2d", "1/3", "2/3", 0.2606], ["Tl", "2d", "1/3", "2/3", 0.8293], ["Np", "1b", 0, 0, 0.5], ["Br", "3e", 0.5, 0, 0], ["Br", "6i", 0.1486, 0.8514, 0.6541]]}}, "notes_on_the_results": {"notes": ["Through its 6 Br, Tl shares corners with 3 Tl (Tl–Br–Tl 180°) and 3 Np. Through its 6 Br, Np shares corners with 6 Tl. That count leaves out Cs.", "Spin–orbit coupling changes the gap by at most a third, and on average narrows the direct gaps by under a third of the least one, so the bands are taken not to be inverted by it. Its band edges weren't searched for again with spin–orbit coupling, so its gap with that may be too wide."]}, "run_times": {"relaxation_and_ground_state": ["The learned potential PET-OMat, first guess at the structure, which DFT may not use (15 atoms): 11 s on 4 vCPUs (AMD EPYC).", "r²SCAN+rVV10 single point, 2 runs (15 atoms, 18 k-points, spin-polarised): 64 s (light settings) and 78 s on 4 vCPUs (Intel Xeon).", "r²SCAN+rVV10 single point, 6 runs (spin-polarised): from 16 s (15 atoms, 36 k-points, light settings) to 98 s (15 atoms, 144 k-points) on 16 vCPUs, summing to 4.1 min.", "r²SCAN+rVV10 relaxation, 4 runs (spin-polarised): from 68 s (15 atoms, 100 k-points, 2 steps) to 4.3 min (15 atoms, 36 k-points, 10 steps) on 16 vCPUs, summing to 9.1 min.", "r²SCAN+rVV10 single point with band energies, 3 runs (30 atoms, spin-polarised): from 56 s (12 k-points, bands at 10 k-points) to 7.7 min (72 k-points, bands at 66 k-points) on 16 vCPUs, summing to 10 min.", "r²SCAN+rVV10+SOC single point with band energies (30 atoms, 12 k-points, bands at 10 k-points): 21 min on 16 vCPUs (Intel Xeon).", "Together these used 12 vCPU-hours."]}}